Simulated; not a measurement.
{"formula": "Mg2Ir5SiB2", "space_group": "P4/mbm", "property": "Mössbauer parameters", "of": {"nucleus": "193Ir"}, "method": {"name": "r²SCAN", "program": "dft", "known_error": "These runs use's own PAW data, which differ from the ground state's."}, "notes": ["Spin–orbit coupling is left out, which can move the gradients at and beside Ir. In our tests it moved some heavy elements' by next to nothing, and Bi's in Bi₂Se₃ by over half."], "caution": "Some of these results are doubtful; see the notes after them.", "values": {"sites": {"Ir1": {"isomer_shift_mm_per_s": -0.13, "quadrupole_splitting_mm_per_s": -1.35, "Vzz_1e21_V_per_m2": -8.18, "asymmetry": 0.66, "Vzz_axis": "at right angles to c"}, "Ir2": {"isomer_shift_mm_per_s": -0.52, "quadrupole_splitting_mm_per_s": -0.6, "Vzz_1e21_V_per_m2": -3.56, "asymmetry": 0.73, "Vzz_axis": "at right angles to c"}}, "mean_isomer_shift_mm_per_s": -0.44}, "structure": {"cell": {"a": 9.336, "c": 2.893}, "sites": [["Mg", "4g", 0.1749, 0.6749, 0], ["Ir", "2c", 0, 0.5, 0.5], ["Ir", "8j", 0.0723, 0.2092, 0.5], ["Si", "2a", 0, 0, 0], ["B", "4g", 0.3741, 0.8741, 0]], "relaxed_in": "r²SCAN", "starting_structure": "a measured one from the Crystallography Open Database"}, "ground_state": {"method": "r²SCAN", "program": "dft", "energy_above_hull_meV_per_atom": 0, "magnetic_order": "none"}, "notes_on_the_results": {"notes": ["The parameters are for atoms at rest. Velocities are for the γ ray of 73 keV. The splitting has the sign of eQVzz, for the ground level's tabulated quadrupole moment Q of +751 mb (Stone, IAEA, INDC(NDS)-0833, 2021). A site's number counts its element's sites in the structure's order.", "At Ir1, a coarser mesh of k-points changes the quadrupole splitting by 0.15 mm/s.", "At Ir2, a coarser mesh of k-points changes the quadrupole splitting by 0.04 mm/s.", "By Löwdin's projections in the DFT code, Ir1's d orbitals hold 8.06 electrons, and dxy + dx²−y² − (dxz + dyz)/2 − dz² is +0.29, with z along the axis of Vzz; Ir2's d orbitals hold 8.14 electrons, and dxy + dx²−y² − (dxz + dyz)/2 − dz² is +0.10, with z along the axis of Vzz. These counts move charge from anions to cations, so they compare only between sites with like neighbours, and to about 0.03 electron. A positive imbalance makes Vzz more positive, but uneven p orbitals, which aren't counted, often outweigh it.", "The isomer shift is against Ir metal, from the density at the nucleus by a straight line that is fitted to the measured shifts of 7 sites. So few sites make the known error itself unsure, and five of them are complex ions, which we calculated in salts of our own choice."]}, "run_times": {"this_property": ["r²SCAN single point with electric field gradients (20 atoms, 750 k-points): 66 s on 4 vCPUs (Intel Xeon).", "r²SCAN single point with electric field gradients on a coarser k-mesh as a check (20 atoms, 352 k-points): 25 s on 4 vCPUs (Intel Xeon).", "r²SCAN single point (20 atoms, 352 k-points): 27 s on 16 vCPUs (AMD EPYC).", "Together these used 13 vCPU-minutes."]}}